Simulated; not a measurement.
{"series": "Cu in place of Si at the grain boundaries of NiSi2 (fluorite)", "what_changes": "the boundary", "about": "These values are gathered from the members' own records, and the series may have further members that aren't given here. A pair of members is compared in the methods that have both. The methods disagree on it if two put it in opposite orders, each by more than any stated margin, and it's otherwise too close to tell if one is within that margin. Signs are counted likewise. A percentage is null where the mean size is within the margin. Agreement between methods doesn't show that they're right.", "quantities": [{"quantity": "segregation energy, in eV: the guest's lowest form at the boundary less its lowest in the bulk, so negative where it's bound", "methods_and_checks": ["r²SCAN relaxations, from a learned potential's search, with the other methods as single points on those structures, scaled to their own lattices. They're at 0 K, with one guest in a small periodic cell. A guest is kept to its named sort of site, in the bulk too, though it may prefer another. In our tests on 6 cases in conducting compounds, twice the area moved the lowest segregation energy by 0.03 eV on average (3% of the mean size, and at most 0.05 eV), and the change in the work of separation by 0.02 eV on average (2% of the mean size, and at most 0.03 eV). Harder searches on other potentials found a form over 0.05 eV lower, in the bulk or at the boundary, in 1 of 20 random cases, and on the faces in 1 of 20. The wider cells were of NiAl, RuAl and TiN, the searches were in those, ZrN and TaN, and neither had a silicide or an antisite. Too few measurements could be compared to pass or fail our segregation energies in conducting compounds. Against the only one, a loosely measured free energy in NiAl, r²SCAN bound the guest too strongly, by 438% of the measured size."], "members": [{"member": "Σ3 (111)[1-10] symmetric tilt boundary", "r²SCAN": 1.57, "PBEsol": 1.3, "RPBE": 1.08}, {"member": "Σ11 (113)[1-10] symmetric tilt boundary", "r²SCAN": 0.32, "PBEsol": 0.18, "RPBE": 0.08}, {"member": "Σ5 (310)[001] symmetric tilt boundary", "r²SCAN": 0.4, "PBEsol": 0.32, "RPBE": 0.25}, {"member": "Σ5 (210)[001] symmetric tilt boundary", "r²SCAN": 0.07, "PBEsol": 0.01, "RPBE": -0.04}], "agreement": {"margin": 0.05, "all methods": {"on_each_member's_sign": {"agree": 3, "disagree": 0, "too_close_to_tell": 1}, "on_each_pair's_order": {"agree": 6, "disagree": 0}}, "PBEsol against r²SCAN": {"on_each_member's_sign": {"agree": 3, "disagree": 0, "too_close_to_tell": 1}, "on_each_pair's_order": {"agree": 6, "disagree": 0}, "mean_difference": -0.138, "mean_absolute_difference_as_percent_of_the_mean_size": 23.3, "mean_absolute_difference_in_changes_between_members_as_percent_of_their_mean_size": 15.1}, "RPBE against r²SCAN": {"on_each_member's_sign": {"agree": 3, "disagree": 0, "too_close_to_tell": 1}, "on_each_pair's_order": {"agree": 6, "disagree": 0}, "mean_difference": -0.247, "mean_absolute_difference_as_percent_of_the_mean_size": 41.9, "mean_absolute_difference_in_changes_between_members_as_percent_of_their_mean_size": 26.9}}}, {"quantity": "change in the ideal work of separation, in eV for each guest, when the boundary is parted into two free faces, with the guest in its lowest form on or just under either face", "methods_and_checks": ["r²SCAN relaxations, from a learned potential's search, with the other methods as single points on those structures, scaled to their own lattices. They're at 0 K, with one guest in a small periodic cell. A guest is kept to its named sort of site, in the bulk too, though it may prefer another. In our tests on 6 cases in conducting compounds, twice the area moved the lowest segregation energy by 0.03 eV on average (3% of the mean size, and at most 0.05 eV), and the change in the work of separation by 0.02 eV on average (2% of the mean size, and at most 0.03 eV). Harder searches on other potentials found a form over 0.05 eV lower, in the bulk or at the boundary, in 1 of 20 random cases, and on the faces in 1 of 20. The wider cells were of NiAl, RuAl and TiN, the searches were in those, ZrN and TaN, and neither had a silicide or an antisite. Too few measurements could be compared to pass or fail our changes to cohesion in conducting compounds. r²SCAN had the right sign for 0 of 2 guests that mechanical tests find to strengthen NiAl's boundaries, or for 2 of 2 with the guest left where the cut finds it. No other compound was checked."], "members": [{"member": "Σ3 (111)[1-10] symmetric tilt boundary", "r²SCAN": -1.4, "PBEsol": -1.19, "RPBE": -1.03}, {"member": "Σ11 (113)[1-10] symmetric tilt boundary", "r²SCAN": 0.69, "PBEsol": 0.59, "RPBE": 0.46}, {"member": "Σ5 (310)[001] symmetric tilt boundary", "note": "A form that counts on the faces moves three or more of the host's atoms by over 0.6 Å in this narrow cell, so its energy may depend on the coverage. So its faces are metastable, and the value of a guest that disturbs them is unsure by up to about 0.9 eV. "}, {"member": "Σ5 (210)[001] symmetric tilt boundary", "note": "A form on the faces that relaxed about 0.2 eV lower isn't counted, since in it the guest and another defect lie apart. Relaxed again without the guest, the host of the form that the cut leaves ends in another form, 0.18 eV below the clean parted cell in r²SCAN. The guest's energies there count from that host. If it takes that form only once the guest has gone, they're too high by as much. ", "r²SCAN": 0.59, "PBEsol": 0.43, "RPBE": 0.29}]}]}